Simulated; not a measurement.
{"formula": "KSbS2", "space_group": "P2/c", "property": "orbital make-up of the electronic states", "method": {"name": "r²SCAN+rVV10, with Löwdin's projections of the states", "program": "our DFT code", "known_error": "In our tests on 61 crystals, our DFT code and VASP agreed within 0.05 eV on a centre and 1 point on a share nine times in ten, but another choice of orbitals often changes a share by 10 to 60% of itself, and typically moves a centre by 0.1 eV, or by 0.3 for an early metal's d and 0.7 for a metal's p."}, "notes": ["Our DFT code projects the states on free atoms' orbitals, made orthogonal by Löwdin's method, and our own script averages over energy, so counts and shares are approximate.", "A shell's centre is the mean energy of the middle 80% of its filled states, over all its element's atoms, and its marks are the means around their 10% and 90% points. Its count includes its share of the bonds, so a formally empty shell has one too.", "Energies are from the valence-band top, and states are counted down to −17 eV. A shell may have gaps between its marks, so its centre is a mean and needn't be a level. Weight in a distant band can pull a mark far out, and the centre too.", "The shares of the highest filled and the lowest empty state are means over any states that are degenerate with them. Those within 0.3 eV can differ, since a flatter band nearby can outweigh that state.", "The rest of the states lies in shells that aren't named, such as most elements' outer s, or in no orbital, as between the atoms. Most metals' empty p shells aren't projected on, so their neighbours' counts and shares take in part of that weight.", "These states are calculated without spin–orbit coupling, which would split Sb 5p.", "The remaining notes are on the crystal's structure and ground state.", "The gap in r²SCAN+rVV10 is typically 20 to 30% too narrow, by our tests."], "values": {"filled_shells": {"K 3p": {"electrons_per_atom": 6.0, "centre_eV": -12.88, "lower_mark_eV": -13.1, "upper_mark_eV": -12.5}, "Sb 5s": {"electrons_per_atom": 1.8, "centre_eV": -8.11, "lower_mark_eV": -13.3, "upper_mark_eV": -1.4}, "Sb 5p": {"electrons_per_atom": 2.5, "centre_eV": null, "lower_mark_eV": null, "upper_mark_eV": -1.1}, "S 3p": {"electrons_per_atom": 4.8, "centre_eV": -1.94, "lower_mark_eV": -4.8, "upper_mark_eV": -0.5}}, "shares_within_0.3_eV_of_the_valence_band_top_percent": {"S 3p": 72, "Sb 5p": 14, "Sb 5s": 11, "the rest": 3}, "shares_within_0.3_eV_of_the_conduction_band_bottom_percent": {"Sb 5p": 50, "S 3p": 26, "Sb 5s": 7, "the rest": 16}, "shares_of_the_highest_filled_state_percent": {"S 3p": 70, "Sb 5p": 18, "Sb 5s": 9, "the rest": 3}, "shares_of_the_lowest_empty_state_percent": {"Sb 5p": 43, "S 3p": 30, "Sb 5s": 10, "the rest": 16}}, "structure": {"cell": {"a": 6.254, "b": 6.248, "c": 12.477, "beta": 111.12}, "sites": [["K", "4g", 0.1398, 0.243, 0.1165], ["Sb", "4g", 0.4108, 0.2839, 0.8805], ["S", "4g", 0.2212, 0.2611, 0.6465], ["S", "4g", 0.3574, 0.3308, 0.3821]], "relaxed_in": "r²SCAN+rVV10", "starting_structure": "a calculated one from the Alexandria database"}, "ground_state": {"method": "r²SCAN+rVV10", "program": "our DFT code", "energy_above_hull_meV_per_atom": 0, "magnetic_order": "none"}, "notes_on_the_results": {"notes": ["Part of Sb 5p lies far down, among the s bands, which pull its lower mark down to −11.5 eV, and can pull its centre too, which comes out at −3.83 eV, so neither is given as a value.", "The highest energy at which K 3p holds most of the states is −12.50 eV, with no empty range between that and the next filled states."]}, "run_times": {"this_property": ["Our DFT code, r²SCAN+rVV10 single point with density of states (16 atoms, 48 k-points, 405-point k-mesh for the density of states): 48 s on 16 vCPUs (Intel Xeon)."]}}